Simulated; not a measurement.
{"material": "amorphous As₂₇Te₇₃", "nominal_atomic_percent": {"As": 27.0, "Te": 73.0}, "how_its_cells_were_made": "A learned potential (a NEP) cooled 6 melts of about 100 atoms (starting temperature 1200 K) at 0.7 to 2.1 K/ps, under 0.3 GPa, and another, PET-MAD, annealed them. VASP, in r²SCAN+rVV10 without spin, then relaxed each glass's atoms and volume at 0 K. The melts were cooled under a load, which was chosen to bring six trial glasses near their measured densities. So fast a quench leaves more disorder than a real glass has, and the composition may really crystallise or unmix.", "cell": "Number 4 of 6. One cell's values scatter about the glass's.", "atoms_in_the_cell": {"As": 28, "Te": 75}, "structure": {"method": "A learned potential's quench, last relaxed in r²SCAN+rVV10 by our DFT code.", "cubic_cell_side_angstrom": 15.17, "positions_angstrom": {"As": [[7.99, 0.85, 8.28], [6.95, 13.81, 7.74], [2.72, 13.11, 13.1], [5.51, 11.22, 6.62], [11.33, 13.55, 4.26], [10.5, 7.43, 13.25], [14.04, 2.07, 0.59], [11.96, 9.42, 13.51], [12.09, 2.46, 4.94], [5.04, 3.86, 13.71], [2.23, 4.0, 3.48], [7.85, 1.22, 10.77], [9.17, 14.04, 5.49], [9.78, 14.99, 11.37], [6.92, 10.19, 8.4], [2.67, 1.37, 8.11], [1.2, 10.81, 1.92], [7.65, 10.31, 14.04], [3.55, 8.0, 1.75], [6.39, 14.07, 14.07], [13.01, 6.22, 4.3], [0.91, 11.44, 7.03], [13.49, 3.94, 3.46], [11.84, 3.37, 12.73], [3.4, 10.19, 2.98], [14.81, 9.9, 3.64], [12.83, 10.72, 2.28], [12.29, 8.45, 1.31]], "Te": [[4.95, 2.04, 9.42], [4.55, 11.67, 1.02], [14.15, 10.29, 8.38], [13.25, 5.63, 12.63], [4.23, 4.69, 11.3], [1.72, 1.09, 10.58], [5.07, 9.73, 14.23], [4.3, 8.9, 6.84], [14.82, 12.38, 4.9], [1.73, 9.24, 5.8], [0.67, 4.98, 11.76], [7.73, 11.84, 1.01], [12.89, 12.79, 12.38], [6.06, 8.04, 11.42], [5.16, 6.02, 8.23], [8.92, 8.28, 0.03], [13.69, 14.35, 9.54], [6.43, 3.61, 7.66], [4.09, 3.27, 5.19], [7.64, 1.15, 14.76], [1.25, 3.37, 14.03], [2.31, 6.66, 3.76], [1.94, 13.05, 10.58], [6.6, 8.86, 3.12], [11.03, 10.94, 4.17], [11.06, 8.46, 7.36], [8.11, 1.05, 4.51], [2.66, 0.51, 0.55], [13.88, 5.58, 7.91], [11.91, 6.96, 9.54], [10.84, 7.1, 3.08], [14.48, 7.23, 2.28], [0.61, 14.15, 14.25], [10.64, 14.36, 1.75], [14.21, 8.79, 12.26], [5.32, 14.25, 3.45], [6.75, 5.83, 14.14], [1.03, 6.81, 8.94], [7.48, 10.83, 4.86], [4.22, 0.15, 12.94], [10.52, 11.94, 0.33], [11.1, 10.85, 11.45], [10.17, 2.34, 3.09], [11.51, 2.75, 10.19], [2.51, 13.48, 4.05], [3.37, 7.32, 11.75], [10.21, 0.67, 13.77], [8.75, 12.07, 8.61], [2.67, 10.34, 10.21], [8.55, 7.39, 7.14], [5.09, 13.78, 9.63], [12.36, 12.42, 8.13], [3.44, 14.13, 7.36], [5.12, 1.34, 1.89], [14.88, 2.86, 9.36], [7.82, 13.21, 12.03], [13.71, 1.56, 13.15], [12.1, 3.74, 0.91], [1.49, 8.77, 0.23], [14.98, 11.13, 13.47], [9.33, 8.06, 11.01], [6.15, 6.5, 4.58], [14.52, 0.91, 7.35], [10.42, 0.01, 7.56], [8.92, 3.62, 10.6], [5.43, 10.81, 10.59], [13.48, 14.97, 2.03], [2.66, 4.93, 7.35], [8.82, 5.23, 5.37], [3.2, 4.89, 0.05], [11.14, 4.06, 6.77], [0.39, 3.88, 5.37], [6.25, 4.08, 2.85], [1.29, 0.59, 3.06], [8.23, 4.52, 0.92]]}}, "density": {"method": "The volume that VASP's r²SCAN+rVV10 gave after the learned potential's quench.", "known_error": "It was about 4% under the measured density in 32 chalcogenide glasses and films.", "g_per_cm3": 5.55}, "thermal_conductivity": {"method": "Calculated by the harmonic theory of Allen and Feldman, in r²SCAN+rVV10 without spin, by our plane-wave PAW DFT code. That relaxed the cell's atoms again at its volume, to 0.003 eV/Å, and found its force constants by perturbation theory, at 300 eV and Γ. They were interpolated to 4×4×4 wavevectors. The long-ranged forces of the Born charges are left out in this cell, where the filled and empty levels at that k-point, which may be a defect's, lie within 0.5 eV, and the levels there are smeared by 0.05 eV. A mode's diffusivity sums its couplings to the others by the heat flux, and we gave that sum's delta function a Gaussian's standard deviation of 0.27 meV, which is four spacings of the lower half of the modes. The modes have Bose–Einstein statistics, and the structure is frozen at every temperature. Anharmonicity, the long free paths of sound waves, any electrons' heat and a film's interfaces are left out.", "known_error": "It usually reads low, and it failed its check on changes. For about 35 chalcogenide glasses and films at room temperature, it gave a median of about 0.75 of the measured value, and 0.6 to 1.15 for eight in ten. Most bulk selenides read about 0.7, as did Ge₂Sb₂Te₅, the best-measured film, while one laboratory's films and two Te-rich glasses mostly read high. It followed the changes among bulk Ge–Ga–Se glasses, but among like tellurides it did worse than assuming none. Other temperatures are unchecked, and many such glasses soften or crystallise below 600 K.", "at_300_k_w_per_m_k": 0.136, "along_x_y_and_z_at_300_k_w_per_m_k": [0.156, 0.127, 0.125], "by_temperature_w_per_m_k": {"100 K": 0.129, "150 K": 0.133, "200 K": 0.135, "250 K": 0.136, "300 K": 0.136, "400 K": 0.136, "500 K": 0.137, "600 K": 0.137}}, "notes_on_the_results": {"remarks": ["1 of the 6 melts showed Bragg peaks at first, and ended amorphous only when cooled again, faster."]}, "run_times": ["r²SCAN+rVV10 relaxation, perturbation theory and Allen–Feldman sums in our DFT code (103 atoms): 3,923 s on 16 vCPUs (AMD EPYC)."]}